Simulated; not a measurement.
{"subject": "Diffusion of one Hf adatom at an A step (with a square microfacet) of Ni(111)", "series": ["Adatoms at an A step (with a square microfacet) of Ni(111), in which the adatom changes", "Hf adatoms at an A step (with a square microfacet) of metals' close-packed faces, in which the substrate's metal changes"], "substrate": "The cell has Ni₈₀ and one adatom, in 10.05 × 10.36 Å at 90°, and is 24.1 Å high. It was cut from the fcc crystal (a = 3.554 Å in RPBE), with close-packed rows along x, and its lowest 40 atoms are held. The slab is the vicinal (3 2 2) face, whose straight steps have no kinks and lie only four or five rows apart. In RPBE the slab's moments of over 0.3 μB are all parallel. The clean slab was relaxed in each semilocal method, also from one random shake, which found nothing lower by over 0.02 eV. No other reconstruction was tried, whatever the real face does.", "method": {"RPBE": "Plane-wave PAW in the DFT code, with a cutoff of 420 eV (the middle of a smooth one), 3 × 3 k-points centred on Γ, Gaussian smearing of 0.15 eV extrapolated to zero, and a dipole correction. Spin is collinear, with a free moment. Each site and saddle is converged to 0.03 eV/Å on DFT's own forces, and each saddle's DFT curvature along its path is negative or nearly zero, unless a doubt says otherwise. Forces had an SCF tolerance of 1e-6 eV an atom, which is looser than the default. Each energy had the default, and the program's search for lower electronic states. In a magnetic slab that search keeps the order of the slab's moments.", "r²SCAN+rVV10": "Converged in the same way at its own lattice constant (-2.5%), with a cutoff of 510 eV. Its points began at RPBE's, and it had no search of its own for other sites or paths.", "search": "The learned potential PET-OMat-S v1.0.0, corrected to this case's 31 RPBE points, proposed the structures. From 17 unlike places it found 6 sites and traced 4 paths between sites, and 2 exchanges with one surface atom, of which DFT followed the lowest if it came within about 0.6 eV of the hops. Every energy here is DFT's, but which sites a saddle joins, and the stability of each point in other directions, rest on that corrected potential.", "left_out": "The energies have no zero-point or thermal part, and no spin–orbit coupling. The cell is neutral, and the surface has no defects but those named."}, "known_errors": ["Against 5 measured barriers along steps, r²SCAN+rVV10's median error is 35% (0.27 eV), and against 10 measured Ehrlich–Schwoebel barriers it is 0.15 eV (120% of their mean size), with 0.68 eV the worst. PBEsol's are 39% and 136%, and RPBE's 30% and 98%. Always guessing the median measured value would err by 18% and 0.05 eV (44%), so both miss our marks. It was noticed afterwards that one measured descent probably counts from a trap at the step's brink. Counted so, r²SCAN+rVV10's median error falls to 0.10 eV (85%), which still misses. Real steps have kinks, at which descent can be easier. On flat faces, mostly of metals, r²SCAN+rVV10's barriers have a median error of 26% against 87 measurements, which misses our mark of 20%.", "Against 26 measured adsorption energies of metal atoms, nearly all on metals, r²SCAN+rVV10's median error is 26% (0.53 eV; always guessing the measured median gives 15%), and it binds too strongly in 21. That misses our mark of 10%.", "A harder search from other starts, begun on another potential, was made for 7 random cases of this sort (1 slower one had not ended, and may do worse). It changed none of 27 barriers by over 0.03 eV, and 1 more had a value in only one of the searches. Rearranged structures are only met by chance, and it met one over 0.1 eV below the usual search's lowest in none of those cases.", "In 4 random cases at steps, one more layer with a finer k-mesh and more vacuum changed barriers by a mean of 0.02 eV (4% of their mean size) and at most 0.05 eV, and adsorption energies by a mean of 0.01 eV (1% or less of their mean size) and at most 0.01 eV. It changed one case's Ehrlich–Schwoebel barriers by more, from +0.09 to -0.06 eV by a hop, and from -0.07 to -0.16 by exchange. Wider terraces weren't tried. "], "meanings": "An adsorption energy is from the clean slab and the free atom, and is negative where the atom binds. The terrace's hop runs along the step, between the first and second rows behind the edge's own. A barrier for descending counts from the lowest site at the brink, or from the terrace's if the brink has none. An Ehrlich–Schwoebel barrier is the descent's saddle less that of the terrace's hop. In an exchange the adatom takes the place of an atom of the edge, and pushes it out to the step's foot. Exchange on the terrace and along the foot isn't covered, though on some (100) faces it is the terrace's easier move.", "energies_eV": {"barrier for hopping on the terrace": {"RPBE": 0.087, "r²SCAN+rVV10": 0.073}, "barrier for hopping along the step's foot": {"RPBE": 0.251, "r²SCAN+rVV10": 0.202}, "barrier for descending by a hop": {"RPBE": 0.966, "r²SCAN+rVV10": 0.935}, "Ehrlich–Schwoebel barrier, by a hop": {"RPBE": 1.118}, "barrier for descending by exchange": {"RPBE": 0.141, "r²SCAN+rVV10": 0.202}, "Ehrlich–Schwoebel barrier, by exchange": {"RPBE": 0.293}, "energy at the step's foot, from the terrace": {"RPBE": -1.035}, "adsorption energy at the step's foot": {"RPBE": -6.884, "r²SCAN+rVV10": -7.624}}, "rates_per_second": {"about": "At 25, 100, 250 and 400 °C, for crossing one copy of that saddle from the site that its barrier counts from, by transition-state theory with no tunnelling or recrossing. Every method takes RPBE's prefactors, which treat the adatom alone, on a held slab, as a quantum harmonic oscillator. The prefactors haven't been checked against measurements, and an error of 0.1 eV in a barrier changes a rate 49-fold at 25 °C and 5.6-fold at 400 °C.", "hopping on the terrace": {"prefactor": "1.7e12, 1.7e12, 1.7e12, 1.7e12 (from vibrations of 1.9, 2.1 and 4.8 THz at the site, and 2.4 and 4.8 THz across the saddle)", "RPBE": "5.6e10, 1.1e11, 2.4e11, 3.7e11", "r²SCAN+rVV10": "9.7e10, 1.7e11, 3.3e11, 4.7e11"}, "hopping along the step's foot": {"prefactor": "1.9e12, 1.9e12, 1.9e12, 1.9e12 (from vibrations of 1.8, 2.5 and 4.1 THz at the site, and 2.3 and 4.4 THz across the saddle)", "RPBE": "1.1e8, 7.7e8, 7.2e9, 2.5e10", "r²SCAN+rVV10": "7.3e8, 3.6e9, 2.1e10, 5.8e10"}, "descending by a hop": {"prefactor": "8.1e11, 8.1e11, 8.1e11, 8.1e11 (from vibrations of 0.9, 2.6 and 4.6 THz at the site, and 2.8 and 4.4 THz across the saddle)", "RPBE": "3.8e-5, 7.3e-2, 4.0e2, 4.8e4", "r²SCAN+rVV10": "1.3e-4, 1.9e-1, 8.0e2, 8.1e4"}, "descending by exchange": {"prefactor": "1.7e12, 1.7e12, 1.7e12, 1.7e12 (assumed to be that for hopping on the terrace, so these rates may be tenfold off or more)", "RPBE": "6.9e9, 2.1e10, 7.3e10, 1.5e11", "r²SCAN+rVV10": "6.4e8, 3.1e9, 1.9e10, 5.1e10"}}, "sites_and_saddles_in_RPBE": {"terrace site": {"nearest_neighbours_A": "1 Ni at 2.33, 2 Ni at 2.35", "distance_beyond_the_edge's_row_A": -2.85, "height_over_the_edge's_row_A": 1.85, "most_displaced_atom_of_the_slab": "Ni, by 0.09 Å", "adatom's_Bader_charge_e": 1.1, "adatom's_Hirshfeld_moment_muB_along_the_top_layer's": -0.16, "change_in_the_work_function_eV": -0.98, "atoms_around_the_adatom_A": "Hf 0.00 0.00 0.00; Ni 0.00 1.10 -2.05; Ni -1.32 -1.12 -1.59; Ni 1.32 -1.12 -1.59; Ni 2.50 1.03 -1.98; Ni -2.50 1.03 -1.98; Ni 0.00 -3.13 -1.21; Ni 0.00 -0.81 -3.76; Ni 1.27 3.17 -2.44; Ni -1.27 3.17 -2.44"}, "saddle on the terrace": {"energy_over_the_terrace_site_eV": 0.087, "nearest_neighbours_A": "1 Ni at 2.30, 1 Ni at 2.31, 1 Ni at 2.50", "distance_beyond_the_edge's_row_A": -3.33, "height_over_the_edge's_row_A": 1.86, "most_displaced_atom_of_the_slab": "Ni, by 0.13 Å", "adatom's_Bader_charge_e": 1.1, "adatom's_Hirshfeld_moment_muB_along_the_top_layer's": -0.19, "change_in_the_work_function_eV": -0.95, "adatom's_rough_share_of_the_motion_along_the_path": 0.84, "atoms_around_the_adatom_A": "Hf 0.00 0.00 0.00; Ni 0.93 0.63 -2.01; Ni -0.45 -1.66 -1.54; Ni -1.62 0.56 -1.82; Ni 2.07 -1.51 -1.42; Ni -0.39 2.69 -2.34; Ni -2.92 -1.56 -1.49; Ni 0.86 -3.65 -1.14; Ni 3.39 0.57 -1.93; Ni 0.87 -1.28 -3.67; Ni -0.39 0.86 -4.08; Ni 2.16 2.71 -2.36"}, "site at the brink": {"energy_over_the_terrace_site_eV": 0.239, "nearest_neighbours_A": "1 Ni at 2.30, 1 Ni at 2.32, 1 Ni at 2.61, 1 Ni at 2.67", "distance_beyond_the_edge's_row_A": -0.99, "height_over_the_edge's_row_A": 1.78, "most_displaced_atom_of_the_slab": "Ni, by 0.26 Å", "adatom's_Bader_charge_e": 1.06, "adatom's_Hirshfeld_moment_muB_along_the_top_layer's": -0.21, "change_in_the_work_function_eV": -0.94, "atoms_around_the_adatom_A": "Hf 0.00 0.00 0.00; Ni -0.64 0.87 -2.03; Ni 0.78 -1.55 -1.54; Ni -1.76 -1.27 -1.44; Ni 1.85 0.71 -1.79; Ni -3.11 0.77 -1.89; Ni 0.67 2.88 -2.32; Ni 3.22 -1.33 -1.52; Ni -0.59 -1.13 -3.62; Ni -1.90 2.91 -2.33"}, "saddle of the descent by a hop": {"energy_over_the_terrace_site_eV": 1.205, "nearest_neighbours_A": "2 Ni at 2.24", "distance_beyond_the_edge's_row_A": 0.83, "height_over_the_edge's_row_A": 1.56, "most_displaced_atom_of_the_slab": "Ni, by 0.11 Å", "adatom's_Bader_charge_e": 0.94, "adatom's_Hirshfeld_moment_muB_along_the_top_layer's": -0.18, "change_in_the_work_function_eV": -0.94, "adatom's_rough_share_of_the_motion_along_the_path": 0.92, "atoms_around_the_adatom_A": "Hf 0.00 0.00 0.00; Ni -1.36 0.50 -1.70; Ni 1.37 0.50 -1.70; Ni 0.00 2.56 -1.98; Ni -1.25 -1.43 -3.23; Ni 1.25 -1.43 -3.23; Ni 0.00 0.70 -3.77; Ni -2.54 2.61 -2.05; Ni 2.54 2.61 -2.05; Ni -3.79 0.52 -1.69; Ni 3.79 0.52 -1.69"}, "saddle of the descent by exchange": {"energy_over_the_terrace_site_eV": 0.379, "nearest_neighbours_A": "1 Ni at 2.32, 1 Ni at 2.38, 1 Ni at 2.44, 1 Ni at 2.70", "distance_beyond_the_edge's_row_A": -0.74, "height_over_the_edge's_row_A": 1.47, "most_displaced_atom_of_the_slab": "Ni, by 1.00 Å, with its neighbours 1 Ni at 2.25, 1 Hf at 2.32 Å", "adatom's_Bader_charge_e": 1.14, "adatom's_Hirshfeld_moment_muB_along_the_top_layer's": -0.2, "change_in_the_work_function_eV": -0.81, "adatom's_rough_share_of_the_motion_along_the_path": 0.26, "atoms_around_the_adatom_A": "Hf 0.00 0.00 0.00; Ni -0.46 -1.96 -1.16; Ni 1.15 1.18 -1.72; Ni -1.39 1.13 -1.65; Ni 2.20 -1.00 -1.20; Ni -2.64 -0.95 -1.20; Ni 1.10 -0.82 -3.31; Ni -1.36 -0.82 -3.29; Ni -0.12 3.22 -2.07; Ni -0.13 1.33 -3.81; Ni 3.62 1.06 -1.64"}, "site at the step's foot": {"energy_over_the_terrace_site_eV": -1.035, "nearest_neighbours_A": "1 Ni at 2.45, 1 Ni at 2.46, 1 Ni at 2.49, 2 Ni at 2.57", "distance_beyond_the_edge's_row_A": 2.28, "height_over_the_edge's_row_A": 0.04, "most_displaced_atom_of_the_slab": "Ni, by 0.05 Å", "adatom's_Bader_charge_e": 1.25, "adatom's_Hirshfeld_moment_muB_along_the_top_layer's": -0.23, "change_in_the_work_function_eV": -0.56, "atoms_around_the_adatom_A": "Hf 0.00 0.00 0.00; Ni 1.29 0.30 -2.06; Ni -1.30 0.30 -2.06; Ni 0.00 -1.85 -1.67; Ni 1.25 2.20 -0.46; Ni -1.26 2.19 -0.46; Ni 2.51 -1.83 -1.66; Ni 0.00 2.43 -2.55; Ni -2.51 -1.83 -1.66"}, "saddle along the step's foot": {"energy_over_the_terrace_site_eV": -0.783, "nearest_neighbours_A": "1 Ni at 2.32, 2 Ni at 2.52, 1 Ni at 2.54", "distance_beyond_the_edge's_row_A": 2.62, "height_over_the_edge's_row_A": -0.07, "most_displaced_atom_of_the_slab": "Ni, by 0.21 Å", "adatom's_Bader_charge_e": 1.24, "adatom's_Hirshfeld_moment_muB_along_the_top_layer's": -0.23, "change_in_the_work_function_eV": -0.55, "adatom's_rough_share_of_the_motion_along_the_path": 0.88, "atoms_around_the_adatom_A": "Hf 0.00 0.00 0.00; Ni 0.00 0.71 -2.21; Ni -1.27 -1.48 -1.59; Ni 1.27 -1.48 -1.59; Ni 0.00 2.50 -0.45; Ni -2.49 0.64 -1.94; Ni 2.50 0.64 -1.94; Ni -2.48 2.54 -0.41; Ni 2.48 2.54 -0.41; Ni 0.00 -3.59 -1.20; Ni -1.28 2.81 -2.52; Ni 1.28 2.81 -2.52; Ni 0.00 -1.17 -3.81"}}, "clean_surface": {"work_function_eV": {"RPBE": 4.68, "r²SCAN+rVV10": 4.78}, "largest_Hirshfeld_moment_of_an_atom_muB": {"RPBE": 0.77, "r²SCAN+rVV10": 0.92}}, "free_atom": {"moment_muB": {"RPBE": 2.0, "r²SCAN+rVV10": 2.0}}, "run_times": ["r²SCAN+rVV10 relaxation of a bulk metal in the DFT code (1 atoms): 9 s on 8 vCPUs (AMD EPYC).", "r²SCAN+rVV10 relaxation of a clean slab (80 atoms): 1,512 s on 16 vCPUs (Intel Xeon 6975P-C).", "RPBE relaxation of a bulk metal in the DFT code (1 atoms): 8 s on 8 vCPUs (AMD EPYC).", "RPBE relaxation of a clean slab, 2 runs (80 atoms): 69 to 337 s each on 16 vCPUs (AMD EPYC).", "search for sites and paths on the learned potential PET-OMat-S v1.0.0 (81 atoms): 115 s on 8 vCPUs (Intel Xeon).", "RPBE single points that steer the search in the DFT code, 7 runs (81 atoms): 15 to 39 s each on one H100.", "search for sites and paths on the learned potential PET-OMat-S v1.0.0, corrected to the DFT points so far, 3 runs (81 atoms): 186 to 270 s each on 8 vCPUs (AMD EPYC).", "RPBE points that settle a minimum, and its search for lower states, in the DFT code, 4 runs (81 atoms): 34 to 41 s each on one H100.", "RPBE points that settle a saddle, and its search for lower states, in the DFT code, 4 runs (81 atoms): 37 to 58 s each on one H100.", "RPBE single point of a clean slab, with the search for lower states, in the DFT code (80 atoms): 314 s on 16 vCPUs (AMD EPYC).", "RPBE states of a free atom in the DFT code (1 atoms): 27 s on 8 vCPUs (AMD EPYC).", "RPBE single points for the adatom's vibrations in the DFT code, 6 runs (81 atoms): 31 to 56 s each on one H100.", "r²SCAN+rVV10 single point of a clean slab, with the search for lower states, in the DFT code (80 atoms): 855 s on 16 vCPUs (Intel Xeon).", "r²SCAN+rVV10 states of a free atom in the DFT code (1 atoms): 101 s on 8 vCPUs (AMD EPYC).", "r²SCAN+rVV10 points that settle a minimum, and its search for lower states, in the DFT code, 3 runs (81 atoms): 63 to 69 s each on one H100.", "r²SCAN+rVV10 points that settle a saddle, and its search for lower states, in the DFT code, 4 runs (81 atoms): 61 to 99 s each on one H100."]}